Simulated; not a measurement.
{"formula": "NiIn2S4", "space_group": "Imma", "property": "magnetic ordering temperature, exchange couplings and magnons", "method": {"name": "r²SCAN linear response, with a classical Monte Carlo", "program": "The DFT code and UppASD 6.0.2"}, "notes": ["The spins are turned slightly, with all the electrons free to relax, and the energy is mapped on E = −Σ J e·e over pairs of unit vectors, so a positive J favours parallel spins.", "The magnons are from linear spin-wave theory without anisotropy.", "The Curie–Weiss temperature is much rougher than an ordering temperature, and can have the wrong sign where couplings compete.", "A coupling's neighbours are the number of such pairs that an atom of its first site has, on average.", "With the same couplings, quantum spins S would have mean-field and Curie–Weiss temperatures (S + 1)/S times as large as these classical ones.", "The remaining notes are on the crystal's structure and ground state.", "r²SCAN can choose the wrong magnetic order, or give one to a crystal that really has none."], "caution": "Some of these results are doubtful; see the notes after them.", "structure": {"cell": {"a": 7.426, "b": 7.523, "c": 10.489}, "sites": [["Ni", "4c", 0.25, 0.25, 0.25], ["In", "4a", 0, 0, 0], ["In", "4e", 0, 0.25, 0.6332], ["S", "8h", 0, 0.0349, 0.2458], ["S", "8i", 0.2407, 0.25, 0.018]], "relaxed_in": "r²SCAN", "starting_structure": "a calculated one from the Materials Project"}, "values": {"neel_temperature_K": 43, "mean_field_temperature_K": 71, "curie_weiss_temperature_K": -160, "model_keeps_the_order": true, "magnon_bandwidth_meV": 33, "fastest_magnon_speed_km_per_s": 24, "slowest_magnon_speed_km_per_s": 4.8, "mean_spins_with_what_they_induce_μB": {"Ni": 1.93}, "chief_couplings": [{"pair": "Ni–Ni", "distance_Å": 3.71, "neighbours": 2, "spins": "opposed", "J_meV": -1.32}, {"pair": "Ni–Ni", "distance_Å": 6.45, "neighbours": 4, "spins": "parallel", "J_meV": 0.38}, {"pair": "Ni–Ni", "distance_Å": 7.43, "neighbours": 2, "spins": "parallel", "J_meV": -3.7}, {"pair": "Ni–Ni", "distance_Å": 7.45, "neighbours": 8, "spins": "opposed", "J_meV": -3.35}, {"pair": "Ni–Ni", "distance_Å": 7.52, "neighbours": 2, "spins": "parallel", "J_meV": -3.14}, {"pair": "Ni–Ni", "distance_Å": 8.39, "neighbours": 4, "spins": "opposed", "J_meV": -0.14}]}, "ground_state": {"method": "r²SCAN", "program": "dft", "energy_above_hull_meV_per_atom": 0, "magnetic_order": "antiferromagnetic"}, "notes_on_the_results": {"notes": ["In this calculation it is an insulator.", "All of one atom's couplings add up to: Ni +18.2 meV. In such a sum each counts as positive where it favours this order. The model fades them out between 7 and 14 Å, and each sum is of the faded ones, though the chief couplings are given whole. In the model, parallel spins lie 30 meV per spin above this order, with the structure held.", "In the model this order is stable against every small turn, so no spiral, canting or other order lies lower.", "Couplings that oppose this order cancel 43% of those that favour it. The Monte Carlo's figure is sensitive to errors in that share.", "The response is on a k-mesh of 32 points, with a smearing of 0.05 eV.", "For Cr, Mn, Fe and Ni, r²SCAN's couplings are usually too strong (judging by Alaei et al., arXiv:2504.15764). Classical spins order too low, which partly hides that in the temperature.", "The remaining notes are on the crystal's structure and ground state.", "Without a U, the gap in r²SCAN of a compound with moments on an open d shell can be several times too narrow."]}, "run_times": {"this_property": ["r²SCAN single point (28 atoms, 36 k-points, spin-polarised, light settings): 11 s on 16 vCPUs (AMD EPYC).", "r²SCAN single point with exchange couplings (28 atoms, 32 k-points, spin-polarised): 7.7 min on 16 vCPUs (Intel Xeon).", "UppASD, classical Heisenberg Monte Carlo temperature scan with the model's ground state and spin waves (4 spins and 164 couplings per cell, supercells of some thousands of spins): 96 s on 2 vCPUs (AMD EPYC).", "Together these used 2.2 vCPU-hours."]}}